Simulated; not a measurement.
{"formula": "KNa2CuO2", "space_group": "I4mm", "property": "infrared spectrum", "method": {"name": "r²SCAN, from the harmonic vibrations at Γ and the Born charges", "program": "dft", "known_error": "In our tests of r²SCAN on 200 measured infrared and Raman lines of 41 crystals, half of the frequencies were within 1.6% and nine in ten within 7%, soft ones worst, but no intensity was compared with a measurement."}, "notes": ["By symmetry, the optical modes are B1, seen in Raman spectra alone; and 4A1 + 5E, seen in both Raman and infrared spectra.", "Only a few kinds of bond are examined in naming a mode's motion, so it may also stretch others.", "The lines are at their harmonic, transverse frequencies. Stability away from Γ wasn't calculated. Intensities are areas, averaged over directions and for a mole of the formula as it's written. A relative one has the largest as 100, and is null where symmetry forbids the line. Brackets give the direction of the field that is absorbed. Only the main shares of the kinetic energy are given.", "The remaining notes are on the crystal's structure and ground state.", "A real form can lie above another if it is made at high pressure or temperature. DFT can also misrank two forms, as r²SCAN puts rutile above anatase, and hcp Co above bcc.", "r²SCAN binds monovalent Cu in oxides too weakly against divalent Cu and the metal, by about 0.1 eV for each Cu atom in our test against measurement. So it makes Cu₂O unstable against CuO and Cu, though the real one is stable.", "r²SCAN puts Cu's and Ag's filled d levels too high, so such a compound's gap is typically 0.8 to 1.5 eV too narrow, and can close."], "caution": "Some of these results are doubtful; see the notes after them.", "values": {"infrared_active_lines": 9, "strongest_line_cm-1": 627, "its_intensity_km_per_mol": 610, "total_intensity_km_per_mol": 1429, "highest_polar_longitudinal_frequency_cm-1": 712, "lines": [{"frequency_cm-1": 95, "symmetry": "E (⊥ c)", "relative_intensity": 7, "raman_active": true, "kinetic_energy": "K 60%, Na 25%"}, {"frequency_cm-1": 107, "symmetry": "A1 (∥ c)", "relative_intensity": 19, "raman_active": true, "kinetic_energy": "K 66%, Cu 23%"}, {"frequency_cm-1": 152, "symmetry": "E (⊥ c)", "relative_intensity": 32, "raman_active": true, "kinetic_energy": "Cu 48%, Na 35%"}, {"frequency_cm-1": 155, "symmetry": "B1", "relative_intensity": null, "raman_active": true, "kinetic_energy": "Na 100%"}, {"frequency_cm-1": 209, "symmetry": "E (⊥ c)", "relative_intensity": 0, "raman_active": true, "kinetic_energy": "O 62%, Na 30%", "motion": "turns CuO₂ groups"}, {"frequency_cm-1": 218, "symmetry": "E (⊥ c)", "relative_intensity": 15, "raman_active": true, "kinetic_energy": "Na 42%, O 42%"}, {"frequency_cm-1": 222, "symmetry": "A1 (∥ c)", "relative_intensity": 14, "raman_active": true, "kinetic_energy": "Na 74%"}, {"frequency_cm-1": 387, "symmetry": "E (⊥ c)", "relative_intensity": 33, "raman_active": true, "kinetic_energy": "O 56%, Na 43%"}, {"frequency_cm-1": 614, "symmetry": "A1 (∥ c)", "relative_intensity": 13, "raman_active": true, "kinetic_energy": "O 95%", "motion": "stretches Cu–O"}, {"frequency_cm-1": 627, "symmetry": "A1 (∥ c)", "relative_intensity": 100, "raman_active": true, "kinetic_energy": "O 73%, Cu 27%", "motion": "stretches Cu–O antisymmetrically"}]}, "structure": {"cell": {"a": 4.355, "c": 10.601}, "sites": [["K", "2a", 0, 0, 0], ["Na", "4b", 0, 0.5, 0.2035], ["Cu", "2a", 0, 0, 0.4288], ["O", "2a", 0, 0, 0.2606], ["O", "2a", 0, 0, 0.5978]], "relaxed_in": "r²SCAN", "starting_structure": "a calculated one from the Materials Project"}, "ground_state": {"method": "r²SCAN", "program": "dft", "energy_above_hull_meV_per_atom": 7, "magnetic_order": "none"}, "notes_on_the_results": {"notes": ["The Born charges, as means over directions and each element's atoms, are 1.09 for K, 0.99 for Na, 0.01 for Cu and −1.54 for O. A line's dipole needn't follow from the mean Born charges, since their principal values run from −0.84 to 1.71 for Cu and from −2.55 to −0.98 for O.", "The stiffness against its softest strain is too small, or too uncertain, to tell whether the structure is mechanically stable.", "The remaining notes are on the crystal's structure and ground state.", "The crystal lies 7 meV per atom above another structure of this formula, one from Alexandria in space group Pnnm."]}, "run_times": {"this_property": ["r²SCAN DFPT Γ-point phonons, permittivity and Born charges with their ground state (6 atoms, 147 k-points, further k-points of its own for the field's response): 41 s on 4 vCPUs (Intel Xeon)."]}}